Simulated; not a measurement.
{"formula": "Cu3Mn3S8", "space_group": "R-3m", "property": "magnetic moments under pressure", "method": {"name": "r²SCAN, from cells of slightly less and more volume with the shape and atoms relaxed, at 0 K", "program": "dft", "known_error": "In our tests of r²SCAN on three strongly magnetic metals, the net moment's fall with pressure was within 12% of the measured one in two of them, but three times too small in YFe₂, and in 29 crystals whose d ln m/d ln V was 1 or more, another meta-GGA found no magnetic order in half, and typically differed by a factor of two in the rest."}, "notes": ["The remaining notes are on the crystal's structure and ground state.", "Without a U, r²SCAN can turn an insulating sulfide or selenide with moments into a metal, as r²SCAN did GaV₄S₈ in our tests, though most such metals had no gap in HSE06 either.", "r²SCAN can give a metal moments that are too large, or that the real one lacks, and can choose the wrong order."], "values": {"log_moment_slope_with_log_volume": 1.5, "hydrostatic_bulk_modulus_GPa": 85.1}, "structure": {"cell": {"a": 6.929, "c": 17.046}, "sites": [["Cu", "3a", 0, 0, 0], ["Cu", "6c", 0, 0, 0.3789], ["Mn", "9d", 0.5, 0, 0.5], ["S", "6c", 0, 0, 0.2442], ["S", "18h", 0.156, 0.844, 0.0879]], "relaxed_in": "r²SCAN", "starting_structure": "a calculated one from the Alexandria database"}, "ground_state": {"method": "r²SCAN", "program": "dft", "energy_above_hull_meV_per_atom": 23, "magnetic_order": "ferrimagnetic"}, "notes_on_the_results": {"notes": ["With 2% less and more volume (steps of 0.02 in ln V), and the shape and atoms relaxed, in the same magnetic order, the pressure changes by +1.77 and −1.63 GPa, which is a bulk modulus of 85.1 GPa. Each 1% of volume changes a by 0.34% and c by 0.32%.", "The integral of the spin density's size, which is 0.92 μB per atom, changes by −3.06% when squeezed and by +2.92% when stretched, so d ln m/d ln V is 1.50. The net moment changes by +0.012 and −0.016 μB per formula unit."]}, "run_times": {"this_property": ["r²SCAN relaxation in a fixed cell, 5 runs (14 atoms, 7×7×7 k-mesh, spin-polarised): from 14 s (1 step) to 30 s (4 steps) on 16 vCPUs, summing to 96 s."]}}